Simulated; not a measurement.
{"formula": "CsRb2CuO2", "space_group": "Pnnm", "property": "band gap", "method": {"name": "HSE06, without phonons or spin–orbit coupling, but for the values that name the coupling", "program": "dft", "known_error": "In our tests on 80 compounds of Cu or Ag, HSE06 missed the measured gap by 0.35 eV on average, and was usually too narrow."}, "notes": ["Coordinates of k are in the reciprocal axes of the conventional cell.", "The remaining notes are on the crystal's structure and ground state.", "r²SCAN binds monovalent Cu in oxides too weakly against divalent Cu and the metal, by about 0.1 eV for each Cu atom in our test against measurement. So it makes Cu₂O unstable against CuO and Cu, though the real one is stable."], "caution": "The crystal's structure or ground state is in some doubt; see the notes after the results.", "values": {"band_gap_eV": 3.05, "gap_type": "indirect, but nearly direct", "valence_top_at": "zone-boundary point k = (0, 0.5, 0.5)", "conduction_bottom_at": "Γ", "least_direct_gap_eV": 3.08, "least_direct_gap_at": "Γ", "band_gap_with_spin_orbit_eV": 3.02}, "structure": {"cell": {"a": 5.214, "b": 11.64, "c": 4.735}, "sites": [["Cs", "2a", 0, 0, 0], ["Rb", "4g", 0.3688, 0.2565, 0], ["Cu", "2c", 0, 0.5, 0], ["O", "4g", 0.1701, 0.6335, 0]], "relaxed_in": "r²SCAN+rVV10", "starting_structure": "a calculated one from the Alexandria database"}, "ground_state": {"method": "r²SCAN+rVV10", "program": "dft", "energy_above_hull_meV_per_atom": 15, "band_gap_eV": 1.85, "magnetic_order": "none"}, "notes_on_the_results": {"notes": ["The gap with spin–orbit coupling is HSE06's, less the 0.03 eV that the coupling takes from the gap in r²SCAN on this structure.", "The remaining notes are on the crystal's structure and ground state.", "The crystal's relaxation moved far from the starting structure."]}, "run_times": {"this_property": ["HSE06 single point with band energies (12 atoms, 36 k-points, bands at 7 k-points): 66 s on 16 vCPUs (Intel Xeon).", "r²SCAN single point, 2 runs (12 atoms): 7 s (32 k-points) and 18 s (144 k-points) on 4 vCPUs (Intel Xeon).", "r²SCAN single point with band energies (12 atoms, 32 k-points, bands at 67 k-points): 9 s on 16 vCPUs (Intel Xeon).", "r²SCAN single point with band energies (12 atoms, 32 k-points, bands at 23 k-points): 14 s on 4 vCPUs (Intel Xeon).", "r²SCAN+SOC single point with band energies (12 atoms, 32 k-points, with a search for the band edges over many further k-points): 17 s on 16 vCPUs (Intel Xeon).", "Together these used 27 vCPU-minutes.", "Of these, the runs added for a study of the band edges with spin–orbit coupling (methods run: r²SCAN, r²SCAN+SOC) used 9.5 vCPU-minutes.", "A calculation may also rest on runs that weren't added for it."]}}